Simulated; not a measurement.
{"formula": "Ta2NiRuSn2", "space_group": "I-42d", "property": "Seebeck coefficient against doping and temperature", "of": {"carriers": "electrons"}, "method": {"name": "Boltzmann equation at a constant relaxation time, on r²SCAN's bands with spin–orbit coupling", "program": "The DFT code and BoltzTraP2 26.3.1", "known_error": "In our tests on 18 doped crystals with gaps under 1 eV in r²SCAN, it missed 76 measured coefficients by 24 μV/K in the median, and nine in ten by under 100."}, "notes": ["BoltzTraP2 interpolated the bands from 97 k-points that symmetry leaves distinct, and misses further points near the edges by about 2 meV.", "In an intermetallic compound of a transition metal, HSE06 can make the gap far too wide.", "Each mass is that of one parabolic band with as many electrons and the same conductivity or Seebeck coefficient. Those are of the electrons alone, and count the undoped crystal's own among them.", "The values without an axis are for grains of all orientations side by side.", "While one sign of carrier conducts, the coefficient depends on how the relaxation time changes with energy, and not on its length. The second set of values has scattering in proportion to the density of states, which in doped crystals missed measurements by more, nearly always falling short, and sometimes had the wrong sign.", "The highest power factor is sought among the dopings of 10¹⁷ to 10²¹ per cm³ that give the coefficient the carriers' own sign, and leave the Fermi level within 0.5 eV of the gap.", "Doping only moves the Fermi level in the static crystal's bands, which is crude at 10²¹ per cm³. Phonon drag and polarons are left out, and whether the crystal can be so doped or so heated isn't calculated.", "The remaining notes are on the crystal's structure and ground state.", "In an intermetallic compound, boride, carbide or silicide of a transition metal, the gap in r²SCAN can be too wide as well as too narrow."], "caution": "Some of these results are doubtful; see the notes after them.", "structure": {"cell": {"a": 6.077, "c": 12.111}, "sites": [["Ta", "8d", 0.2524, 0.25, 0.125], ["Ni", "4a", 0, 0, 0], ["Ru", "4b", 0, 0, 0.5], ["Sn", "8d", 0.7621, 0.25, 0.125]], "relaxed_in": "r²SCAN", "starting_structure": "a calculated one from the Open Quantum Materials Database"}, "values": {"net_doping_per_cm3": [1e+18, 1e+19, 1e+20, 1e+21], "seebeck_coefficient_microvolt_per_K": {"300 K": [-512, -317, -140, -40], "600 K": [-230, -396, -221, -76], "900 K": [-101, -218, -265, -107]}, "seebeck_coefficient_with_scattering_by_density_of_states_microvolt_per_K": {"300 K": [-457, -263, -98, -17], "600 K": [-17, -324, -166, -38], "900 K": [-9, -113, -202, -58]}, "seebeck_coefficient_by_axis_microvolt_per_K": {"a": {"300 K": [-513, -317, -140, -41], "600 K": [-271, -398, -221, -77], "900 K": [-130, -239, -266, -107]}, "c": {"300 K": [-510, -315, -144, -36], "600 K": [-78, -388, -223, -71], "900 K": [4, -132, -260, -104]}}, "conductivity_over_relaxation_time_1e18_per_ohm_m_s": {"300 K": [0.037, 0.36, 3.5, 28], "600 K": [0.082, 0.34, 3.3, 28], "900 K": [0.57, 0.67, 3.1, 26]}, "conductivity_over_relaxation_time_by_axis_1e18_per_ohm_m_s": {"a": {"300 K": [0.046, 0.45, 4.4, 35], "600 K": [0.097, 0.43, 4.1, 34], "900 K": [0.68, 0.81, 3.8, 32]}, "c": {"300 K": [0.019, 0.18, 1.7, 15], "600 K": [0.052, 0.18, 1.7, 14], "900 K": [0.37, 0.39, 1.6, 13]}}, "undoped_seebeck_coefficient_microvolt_per_K": {"300 K": 24, "600 K": -39, "900 K": -85}, "undoped_seebeck_coefficient_with_scattering_by_density_of_states_microvolt_per_K": {"300 K": 389, "600 K": 147, "900 K": 3}, "undoped_seebeck_coefficient_by_axis_microvolt_per_K": {"a": {"300 K": -65, "600 K": -90, "900 K": -114}, "c": {"300 K": 295, "600 K": 123, "900 K": 21}}, "undoped_conductivity_over_relaxation_time_1e18_per_ohm_m_s": {"300 K": 0.00046, "600 K": 0.074, "900 K": 0.57}, "undoped_conductivity_over_relaxation_time_by_axis_1e18_per_ohm_m_s": {"a": {"300 K": 0.00051, "600 K": 0.085, "900 K": 0.67}, "c": {"300 K": 0.00034, "600 K": 0.053, "900 K": 0.37}}, "undoped_carriers_of_each_sign_per_cm3": {"300 K": 5700000000000000.0, "600 K": 1.1e+18, "900 K": 1.1e+19}, "fermi_level_above_the_conduction_band_bottom_eV": {"300 K": [-0.09, -0.03, 0.05, 0.26], "600 K": [-0.21, -0.12, 0.02, 0.25], "900 K": [-0.22, -0.19, -0.04, 0.23]}, "conductivity_mass_in_electron_masses": {"300 K": [0.77, 0.77, 0.81, 0.99], "600 K": [0.84, 0.84, 0.86, 1.0], "900 K": [0.91, 0.91, 0.93, 1.1]}, "seebeck_mass_in_electron_masses": {"300 K": [1.2, 1.2, 1.2, 1.4], "600 K": [1.2, 1.2, 1.2, 1.3], "900 K": [1.3, 1.3, 1.3, 1.3]}, "highest_power_factor_over_relaxation_time_1e10_W_per_m_K2_s": {"300 K": 6.9, "600 K": 19, "900 K": 32}, "doping_at_that_power_factor_per_cm3": {"300 K": 1e+20, "600 K": 3e+20, "900 K": 5e+20}, "seebeck_coefficient_at_that_power_factor_microvolt_per_K": {"300 K": -130, "600 K": -137, "900 K": -148}, "gap_of_these_bands_eV": 0.42}, "ground_state": {"method": "r²SCAN", "program": "dft", "energy_above_hull_meV_per_atom": 0, "magnetic_order": "none"}, "notes_on_the_results": {"notes": ["The undoped crystal's own electrons and holes change the coefficient by 10 μV/K or more up to 10¹⁹ per cm³ at 600 K and up to 10¹⁹ at 900 K, and the second set's often at heavier doping and lower temperature too. Those values hang on the gap, and on giving electrons and holes the same relaxation time. HSE06 gives these bands a gap of 0.64 eV.", "The bands have a gap of 0.42 eV, against a gap of 0.43 eV without spin–orbit coupling.", "Within 0.3 eV of their bottom, the conduction bands have minima at a point near k = (0, 0, 0.83) (2 valleys). Here k is in the reciprocal axes of the conventional cell. Valleys with a barrier of under 15 meV between them count as one.", "The undoped values hang on the gap, and the coefficient above all on the assumption that electrons and holes have the same relaxation time. At 600 and 900 K the two sets disagree even in its sign, so the bands alone don't settle it. At 300 K they hold only for a perfect crystal, since a real one's defects can outnumber so few carriers."]}, "run_times": {"this_property": ["r²SCAN+SOC single point with band energies, 3 runs (12 atoms, 75 k-points): from 15 s (bands at 27 k-points) to 37 s (bands at 31 k-points) on 16 vCPUs, summing to 88 s.", "BoltzTraP2, band interpolation and Boltzmann transport (12 atoms, 28 bands, 97 irreducible k-points): 7 s on 4 vCPUs (AMD EPYC).", "BoltzTraP2, band interpolation and search for valleys (12 atoms, 28 bands, 97 irreducible k-points): 3 s on 4 vCPUs (AMD EPYC).", "Together these used 24 vCPU-minutes."]}}